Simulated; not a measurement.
{"formula": "FeI2", "space_group": "C2/m", "property": "the paramagnet's gap, local moments and mass enhancement, from its d electrons' repulsion", "method": {"name": "DFT+DMFT, starting from the crystal as relaxed in r²SCAN+U+rVV10 (U = 2.5 eV on Fe)", "program": "w2dynamics 1.1.5; Quantum ESPRESSO 7.5; TRIQS 4.0.2", "settings": {"double_counting": "following", "bands": "pbesol", "kelvin": 600, "anion_u": true}, "run_in": "PBEsol+DMFT at 600 K", "by_quantity": ["band gap: PBEsol+DMFT at 600 K, paramagnetic"], "in_general": "Dynamical mean-field theory solves open d shells' density–density repulsion by quantum Monte Carlo, without magnetic order, spin–orbit coupling or correlations between atoms. It starts from DFT, with a fixed U lowering anions' p levels. U is from linear response (±0.5 eV), and J 70% of the atom's. Gaps are mostly within 1 eV of measurement (Fe₂O₃'s is nearly doubled), γ within about threefold. Some Mott insulators stay metallic. This calculation starts from PBEsol's bands. In our tests its gaps on r²SCAN's and PBEsol's bands differed by up to about 0.8 eV, either way. On r²SCAN's its γ was lower in 9 of 10 metals, typically by 15%, and so further below measurement in 8. On r²SCAN's bands over a third of the high-spin oxides of Mn, Fe and Co didn't settle, and so got no values. On PBEsol's, the fluoride MnF₂'s gap is 2 to 4 eV too narrow. Quantum ESPRESSO gives the bands and U. TRIQS gives the orbitals and lattice sums, and w2dynamics the Monte Carlo, which TRIQS repeats. Our own scripts run the loop, fit the self-energy, and derive gaps, masses and γ.", "caveats": ["A broad band may give none, though it holds many states. The gap is found from a self-energy that is continued from imaginary frequencies, so gaps that differ by under about 0.4 eV may differ only by noise.", "Hund's coupling, the double counting and the use of a U on anions were chosen here to suit measured gaps, masses and heat capacities, perhaps including this crystal's."]}, "notes": ["DFT+DMFT of the paramagnet at 600 K, by w2dynamics and TRIQS on Quantum ESPRESSO's PBEsol bands without spin. The p levels are lowered by a fixed U, from linear response in other compounds: 3 eV on I. The d shells have U from linear response and J at 70% of the free atom's: 6.0 and 0.82 eV for Fe."], "values": {"paramagnet's_state_by_DMFT_(insulator_semimetal_bad_metal_damped_metal_or_Fermi_liquid)": "insulator", "paramagnet's_gap_by_DMFT_in_eV": 2.9, "magnetic_ions'_share_of_the_states_at_the_poorer_edge_of_the_gap_by_DMFT_taken_as_0_if_there_is_no_gap_or_a_wide_band_sets_it_in_%": 83, "mass_enhancement_by_DMFT": null, "electronic_heat_capacity_coefficient_γ_by_DMFT_per_formula_unit_in_mJ/(mol_K²)": null, "paramagnet's_largest_lasting_local_moment_along_one_axis_by_DMFT_in_μB": 3.9, "largest_instantaneous_local_moment_along_one_axis_by_DMFT_in_μB": 3.89}, "structure": {"cell": {"a": 6.956, "b": 4.119, "c": 6.773, "beta": 90.52}, "sites": [["Fe", "2a", 0, 0, 0], ["I", "4i", 0.3328, 0, 0.2397]], "relaxed_in": "r²SCAN+U+rVV10 (U = 2.5 eV on Fe)", "starting_structure": "a calculated one from the Materials Project"}, "notes_on_the_results": {"notes": ["The paramagnet is an insulator, with a gap of 2.9 eV, where the bands have a gap of 0.1 eV. In their nearest 0.5 eV, the main bodies of states are 93% Fe d on the filled side and 83% Fe d on the empty one.", "Fe's d shell holds 6.10 electrons with its share of the bonds (6.85 in the bands), and that number fluctuates by ±0.36. Electrons in each orbital, lowest level first (x lies along a, and z at right angles to a and b): t₂g (dz²) 1.43; t₂g 1.25; t₂g 1.20; eg 1.11; eg 1.11.", "Fe's moment is 3.89 μB at any instant, as a root mean square along one axis, and 3.87 μB of that lasts rather than being screened. Its d states peak at about −2.6 and +2.0 eV from the middle of the gap. Peaks that lie over 1 eV away are rough, and may merge. A broad band may give none, though it holds many states. The gap is found from a self-energy that is continued from imaginary frequencies, so gaps that differ by under about 0.4 eV may differ only by noise."]}, "run_times": {"this_calculation": ["Quantum ESPRESSO, DFPT@PBEsol linear-response Hubbard U with its ground state (3 atoms, 1 perturbed atom, coarse k- and q-meshes): 35 s on 16 vCPUs (AMD EPYC)."]}}